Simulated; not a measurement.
{"formula": "KRuAsO6", "space_group": "P312", "property": "spin–orbit splittings at the band edges", "method": {"name": "r²SCAN with spin–orbit coupling", "program": "dft", "known_error": "In our tests on 11 semiconductors with no atom heavier than tellurium, r²SCAN's split-off energies were typically 5% under the measured ones (in Carrier and Wei, arXiv:cond-mat/0403409), while its gaps are usually too narrow, and its spin splittings have had only one test against measurement (Sakano et al., arXiv:1205.3005)."}, "notes": ["The bands, and so the gap, were made self-consistent with spin–orbit coupling, with no atom moved.", "Coordinates of k are in the reciprocal axes of the conventional cell."], "caution": "The crystal's structure or ground state is in some doubt; see the notes after the results.", "values": {"r²SCAN_gap_without_the_coupling_eV": 0.33, "r²SCAN_gap_with_the_coupling_eV": 0.26, "valence_top_at": "near k = (0.33, 0.33, 0.39)", "conduction_bottom_at": "near k = (0.33, 0.33, 0.21)", "valence_spin_splitting_meV": 8, "conduction_spin_splitting_meV": 150}, "structure": {"cell": {"a": 5.06, "c": 5.861}, "sites": [["K", "1a", 0, 0, 0], ["Ru", "1d", "1/3", "2/3", 0.5], ["As", "1f", "2/3", "1/3", 0.5], ["O", "6l", 0.4208, 0.0077, 0.6864]], "relaxed_in": "r²SCAN", "starting_structure": "a calculated one from the Alexandria database"}, "ground_state": {"method": "r²SCAN", "program": "dft", "energy_above_hull_meV_per_atom": 68, "magnetic_order": "none"}, "notes_on_the_results": {"notes": ["Without the coupling, neither edge is a threefold level that lies clear of the other bands, so no split-off energy is given.", "Spins at the valence edge: the band's two branches lie 8.0 meV apart. The edge is a valley away from the k-points at which time reversal makes them meet, so it has no linear coefficient.", "Spins at the conduction edge: the band's two branches lie 154 meV apart, with their spins along [0 0 1]. The edge is a valley away from the k-points at which time reversal makes them meet, so it has no linear coefficient. Of such points the band comes nearest to the edge at A, 231 meV higher, near which its branches part by 2αk, with α of 0.10 eV Å along [0 0 1] and next to nothing across it.", "The remaining notes are on the crystal's structure and ground state.", "Started from a learned potential's guess instead, DFT relaxes the crystal into another form, with space group C2 and 14.46 Å³ per atom, which is 15 meV per atom lower, and which the energy above the hull doesn't count.", "In r²SCAN, a gap as narrow as this crystal's is often half the real one, or less."]}, "run_times": {"this_property": ["r²SCAN+SOC single point with band energies (9 atoms, 150 k-points, with a search for the band edges over many further k-points): 23 s on 16 vCPUs (Intel Xeon)."]}}